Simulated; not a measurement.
{"formula": "Li4Fe2Cr3Ti3O16", "space_group": "P1", "property": "electric field gradients and quadrupole couplings", "method": {"name": "r²SCAN+U (U = 2.5 eV on Fe, 1 eV on Cr and 1.4 eV on Ti)", "program": "dft", "known_error": "In our tests on 74 crystals, none a known magnet or with a U, 83 quadrupole couplings lay typically 10% from the measured ones, but small ones can be far off, and in four salts with nearly degenerate d orbitals Fe's Mössbauer splittings were mostly 1.6 to 3 times too large."}, "notes": ["The gradients are for atoms at rest. Vzz is the tensor's principal value of largest size. A coupling is the size of eQVzz/h, for the isotope's tabulated quadrupole moment Q (Stone, IAEA, INDC(NDS)-0833, 2021). A site's number counts its element's sites in the structure's order.", "The gradients are those of the magnetic state, whose order, uneven filling of the orbitals or slight distortion can give a site a gradient or an asymmetry that the structure's symmetry forbids. Where it makes a site's atoms differ, the largest is given. An NQR line leaves out the hyperfine field of that order, which would split it.", "The remaining notes are on the crystal's structure and ground state.", "In our tests on oxides, the gap in r²SCAN with a U missed measured ones by 0.5 eV on average, and was about as often too wide as too narrow.", "r²SCAN+U can choose the wrong magnetic order, or give one to a crystal that really has none."], "caution": "Some of these results are doubtful; see the notes after them.", "structure": {"cell": {"a": 5.827, "b": 5.839, "c": 9.486, "alpha": 90.23, "beta": 89.95, "gamma": 60.23}, "sites": [["Li", "1a", 0, 0, 0], ["Li", "1a", -0.002, 0.0128, 0.4964], ["Li", "1a", 0.3357, 0.3381, 0.5977], ["Li", "1a", 0.6609, 0.6846, 0.1014], ["Fe", "1a", 0.34, 0.3468, 0.0022], ["Fe", "1a", 0.6758, 0.6692, 0.5016], ["Cr", "1a", 0.1763, 0.6789, 0.287], ["Cr", "1a", 0.6605, 0.1794, 0.2805], ["Cr", "1a", 0.8308, 0.8389, 0.7814], ["Ti", "1a", 0.1618, 0.1974, 0.272], ["Ti", "1a", 0.3422, 0.8349, 0.7763], ["Ti", "1a", 0.8391, 0.3455, 0.7814], ["O", "1a", 0.0025, 0.0082, 0.6817], ["O", "1a", 0.0047, 0.0104, 0.1841], ["O", "1a", 0.0325, 0.5013, 0.16], ["O", "1a", 0.1642, 0.1717, 0.8933], ["O", "1a", 0.1668, 0.6837, 0.8929], ["O", "1a", 0.3298, 0.3444, 0.3909], ["O", "1a", 0.3276, 0.8398, 0.3921], ["O", "1a", 0.4716, 0.4991, 0.1637], ["O", "1a", 0.4765, 0.0508, 0.1559], ["O", "1a", 0.5181, 0.9679, 0.6556], ["O", "1a", 0.5201, 0.5226, 0.6604], ["O", "1a", 0.6635, 0.6725, 0.8912], ["O", "1a", 0.6783, 0.1746, 0.8945], ["O", "1a", 0.8402, 0.3344, 0.3947], ["O", "1a", 0.8507, 0.8385, 0.3872], ["O", "1a", 0.965, 0.5223, 0.6578]], "relaxed_in": "r²SCAN+U (U = 2.5 eV on Fe, 1 eV on Cr and 1.4 eV on Ti)", "starting_structure": "a calculated one from the Materials Project"}, "values": {"sites": {"Li1": {"Vzz_1e21_V_per_m2": 0.082, "asymmetry": 0.97, "isotope": "7Li", "quadrupole_coupling_size_MHz": 0.08, "highest_NQR_line_MHz": 0.046}, "Li2": {"Vzz_1e21_V_per_m2": -0.07, "asymmetry": 0.65, "isotope": "7Li", "quadrupole_coupling_size_MHz": 0.068, "highest_NQR_line_MHz": 0.036}, "Li3": {"Vzz_1e21_V_per_m2": -0.025, "asymmetry": 0.77, "isotope": "7Li", "quadrupole_coupling_size_MHz": 0.024, "highest_NQR_line_MHz": 0.013}, "Li4": {"Vzz_1e21_V_per_m2": 0.061, "asymmetry": 0.3, "isotope": "7Li", "quadrupole_coupling_size_MHz": 0.059, "highest_NQR_line_MHz": 0.03}, "Fe1": {"Vzz_1e21_V_per_m2": 2.45, "asymmetry": 0.52}, "Fe2": {"Vzz_1e21_V_per_m2": -2.77, "asymmetry": 0.36}, "Cr1": {"Vzz_1e21_V_per_m2": -7.78, "asymmetry": 0.32, "isotope": "53Cr", "quadrupole_coupling_size_MHz": 28.2, "highest_NQR_line_MHz": 14.4}, "Cr2": {"Vzz_1e21_V_per_m2": -1.76, "asymmetry": 0.97, "isotope": "53Cr", "quadrupole_coupling_size_MHz": 6.39, "highest_NQR_line_MHz": 3.66}, "Cr3": {"Vzz_1e21_V_per_m2": -0.45, "asymmetry": 0.18, "isotope": "53Cr", "quadrupole_coupling_size_MHz": 1.63, "highest_NQR_line_MHz": 0.819}, "Ti1": {"Vzz_1e21_V_per_m2": -3.68, "asymmetry": 0.92, "Vzz_axis": "at 66° to its shortest bond (to O)", "isotope": "49Ti", "quadrupole_coupling_size_MHz": 22.0, "highest_NQR_line_MHz": 4.29}, "Ti2": {"Vzz_1e21_V_per_m2": -2.33, "asymmetry": 0.67, "Vzz_axis": "at 61° to its shortest bond (to O)", "isotope": "49Ti", "quadrupole_coupling_size_MHz": 13.9, "highest_NQR_line_MHz": 2.84}, "Ti3": {"Vzz_1e21_V_per_m2": -2.2, "asymmetry": 0.65, "Vzz_axis": "at 42° to its shortest bond (to O)", "isotope": "49Ti", "quadrupole_coupling_size_MHz": 13.1, "highest_NQR_line_MHz": 2.68}, "O1": {"Vzz_1e21_V_per_m2": 2.09, "asymmetry": 0.61, "isotope": "17O", "quadrupole_coupling_size_MHz": 1.3, "highest_NQR_line_MHz": 0.366}, "O2": {"Vzz_1e21_V_per_m2": 3.29, "asymmetry": 0.99, "isotope": "17O", "quadrupole_coupling_size_MHz": 2.04, "highest_NQR_line_MHz": 0.54}, "O3": {"Vzz_1e21_V_per_m2": 3.48, "asymmetry": 0.59, "isotope": "17O", "quadrupole_coupling_size_MHz": 2.15, "highest_NQR_line_MHz": 0.61}, "O4": {"Vzz_1e21_V_per_m2": 2.91, "asymmetry": 0.75, "isotope": "17O", "quadrupole_coupling_size_MHz": 1.8, "highest_NQR_line_MHz": 0.496}, "O5": {"Vzz_1e21_V_per_m2": -3.83, "asymmetry": 0.96, "isotope": "17O", "quadrupole_coupling_size_MHz": 2.37, "highest_NQR_line_MHz": 0.631}, "O6": {"Vzz_1e21_V_per_m2": -3.28, "asymmetry": 0.64, "isotope": "17O", "quadrupole_coupling_size_MHz": 2.03, "highest_NQR_line_MHz": 0.571}, "O7": {"Vzz_1e21_V_per_m2": 3.27, "asymmetry": 0.37, "isotope": "17O", "quadrupole_coupling_size_MHz": 2.03, "highest_NQR_line_MHz": 0.593}, "O8": {"Vzz_1e21_V_per_m2": -3.08, "asymmetry": 0.63, "isotope": "17O", "quadrupole_coupling_size_MHz": 1.91, "highest_NQR_line_MHz": 0.537}, "O9": {"Vzz_1e21_V_per_m2": 2.77, "asymmetry": 0.93, "isotope": "17O", "quadrupole_coupling_size_MHz": 1.71, "highest_NQR_line_MHz": 0.458}, "O10": {"Vzz_1e21_V_per_m2": 2.93, "asymmetry": 0.84, "isotope": "17O", "quadrupole_coupling_size_MHz": 1.82, "highest_NQR_line_MHz": 0.494}, "O11": {"Vzz_1e21_V_per_m2": -1.75, "asymmetry": 0.74, "isotope": "17O", "quadrupole_coupling_size_MHz": 1.08, "highest_NQR_line_MHz": 0.299}, "O12": {"Vzz_1e21_V_per_m2": 2.17, "asymmetry": 0.42, "isotope": "17O", "quadrupole_coupling_size_MHz": 1.34, "highest_NQR_line_MHz": 0.39}, "O13": {"Vzz_1e21_V_per_m2": -3.7, "asymmetry": 0.98, "isotope": "17O", "quadrupole_coupling_size_MHz": 2.29, "highest_NQR_line_MHz": 0.609}, "O14": {"Vzz_1e21_V_per_m2": 3.43, "asymmetry": 0.97, "isotope": "17O", "quadrupole_coupling_size_MHz": 2.12, "highest_NQR_line_MHz": 0.563}, "O15": {"Vzz_1e21_V_per_m2": 2.38, "asymmetry": 0.93, "isotope": "17O", "quadrupole_coupling_size_MHz": 1.48, "highest_NQR_line_MHz": 0.395}, "O16": {"Vzz_1e21_V_per_m2": 2.85, "asymmetry": 0.88, "isotope": "17O", "quadrupole_coupling_size_MHz": 1.76, "highest_NQR_line_MHz": 0.475}}}, "ground_state": {"method": "r²SCAN+U", "program": "dft", "energy_above_hull_meV_per_atom": 39, "magnetic_order": "ferrimagnetic"}, "notes_on_the_results": {"notes": ["Where the asymmetry is near 1, Vzz's sign and axis say little.", "The remaining notes are on the crystal's structure and ground state.", "The electrons with a U may settle in several states, and this is the lowest that a search found in this cell."]}, "run_times": {"this_property": ["r²SCAN+U single point with electric field gradients (28 atoms, 168 k-points, spin-polarised): 2.9 min on 16 vCPUs (Intel Xeon)."]}}